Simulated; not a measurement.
{"formula": "Ru2ZrSi", "space_group": "Fm-3m", "property": "lattice thermal conductivity", "of": {"temperature_K": 600}, "method": {"name": "the phonons' Boltzmann equation with three-phonon, four-phonon and isotope scattering, and wave-like tunnelling between branches, on forces from r²SCAN", "program": "The DFT code, phono3py 4.13 and FourPhonon 1.3, with our own scripts for the force constants", "known_error": "In our test of r²SCAN near 300 K on 44 crystals that are bonded in three dimensions, it lay typically 13% above single crystals' measured values and 50% above polycrystals', and one in ten was off by a factor of 2."}, "notes": ["The crystal is taken as perfectly ordered, and any mixing of its elements on one kind of site, as in a solid solution, would usually lower the conductivity, and greatly if their masses differ widely.", "The conductivity is a mean over directions, for the perfect lattice as it is at 0 K, whether or not that survives to this temperature.", "The force constants were fitted to the forces in 72 randomly displaced supercells, with Born charges found by perturbation theory with r²SCAN.", "The strongest bonds set the cubic forces' share, which says little of a loosely held atom.", "The carriers' medians are weighted by the heat that each mode carries, and that of the free path needn't be the product of the other two. These medians follow whichever modes still carry the heat, so more scattering can raise them.", "Branches are counted from the lowest at each wavevector.", "The phonons' mesh has 3,375 wavevectors, and a listed mode's share of the heat is that of all its equivalent wavevectors together. The modes nearest Γ also stand for the longer waves that the mesh misses, so their shares, and those of the lowest frequencies, depend on the mesh.", "Tunnelling between branches is in the conductivity, and is left out of the shares of the heat and of the medians.", "Wavevectors q are in the reciprocal axes of the conventional cell.", "The remaining notes are on the crystal's structure and ground state.", "In an intermetallic compound, boride, carbide or silicide of a transition metal, the gap in r²SCAN can be too wide as well as too narrow."], "values": {"conductivity_W_per_m_K": 8.1, "isotopically_pure_conductivity_W_per_m_K": 8.6, "conductivity_in_100_nm_grains_W_per_m_K": 6.7, "frequency_below_which_heat_is_carried_in_100_nm_grains_cm-1": {"50%": 157, "90%": 233}, "percent_of_heat_by_the_lowest_three_branches_in_100_nm_grains": 62, "lattice_thermal_diffusivity_mm2_per_s": 2.9, "isochoric_heat_capacity_MJ_per_m3_K": 2.75, "heat_carriers": {"median_free_path_nm": 9.9, "median_speed_km_per_s": 2.8, "median_lifetime_ps": 4.2, "percent_of_heat_capacity_that_carries_half_the_heat": 4.4}, "frequency_below_which_heat_is_carried_cm-1": {"50%": 141, "90%": 225}, "percent_of_heat_by_frequency_cm-1": {"0 to 50": 16, "50 to 100": 17, "100 to 150": 20, "150 to 200": 27, "200 to 250": 13, "250 to 300": 3, "over 300": 3}, "percent_of_heat_by_branch": {"1": 16, "2": 17, "3": 35, "4": 5, "5": 8, "6": 10, "7 to 12": 11}, "modes_that_carry_the_most_heat": [{"branch": 3, "at": "q = (1/15, 1/15, 1/15)", "equivalent_wavevectors": 8, "frequency_cm-1": 39, "speed_km_per_s": 6.2, "lifetime_ps": 24, "percent_of_heat": 3.6}, {"branch": 3, "at": "q = (1/5, 1/15, 1/15)", "equivalent_wavevectors": 24, "frequency_cm-1": 76, "speed_km_per_s": 6.1, "lifetime_ps": 7.2, "percent_of_heat": 2.2}, {"branch": 3, "at": "q = (2/15, 0, 0)", "equivalent_wavevectors": 6, "frequency_cm-1": 47, "speed_km_per_s": 6.5, "lifetime_ps": 18, "percent_of_heat": 1.9}, {"branch": 2, "at": "q = (1/15, 1/15, 1/15)", "equivalent_wavevectors": 8, "frequency_cm-1": 23, "speed_km_per_s": 3.6, "lifetime_ps": 37, "percent_of_heat": 1.9}, {"branch": 1, "at": "q = (1/15, 1/15, 1/15)", "equivalent_wavevectors": 8, "frequency_cm-1": 23, "speed_km_per_s": 3.6, "lifetime_ps": 37, "percent_of_heat": 1.9}, {"branch": 3, "at": "q = (2/5, 4/15, 2/15)", "equivalent_wavevectors": 48, "frequency_cm-1": 154, "speed_km_per_s": 4.4, "lifetime_ps": 5.5, "percent_of_heat": 1.6}, {"branch": 3, "at": "q = (1/3, 1/5, 1/15)", "equivalent_wavevectors": 48, "frequency_cm-1": 127, "speed_km_per_s": 5.1, "lifetime_ps": 3.8, "percent_of_heat": 1.4}, {"branch": 3, "at": "q = (7/15, 1/5, 1/15)", "equivalent_wavevectors": 48, "frequency_cm-1": 158, "speed_km_per_s": 4.1, "lifetime_ps": 5.8, "percent_of_heat": 1.4}], "heat_capacity_weighted_anharmonic_linewidth_percent_of_frequency": 1.3, "cubic_forces_at_classical_thermal_displacements_percent_of_harmonic": 14, "four_phonon_percent_of_heat_carrying_phonons_scattering": 13, "tunnelling_percent_of_conductivity": 3}, "structure": {"cell": {"a": 6.176}, "sites": [["Ru", "8c", 0.25, 0.25, 0.25], ["Zr", "4a", 0, 0, 0], ["Si", "4b", 0.5, 0.5, 0.5]], "relaxed_in": "r²SCAN", "starting_structure": "a calculated one from the Materials Project"}, "ground_state": {"method": "r²SCAN", "program": "dft", "energy_above_hull_meV_per_atom": 0, "magnetic_order": "none"}, "notes_on_the_results": {"notes": ["The conductivity would be 16% higher without four-phonon scattering, and 3% lower in the relaxation-time approximation.", "Our own correction for the longest sound waves, which phono3py's mesh samples poorly, gives 6% of the conductivity.", "The grains' walls are taken to scatter every phonon. The conductivity in grains includes 0.20 W/(m K) of tunnelling, which was calculated again with the walls' scattering added to the modes' widths.", "By the fitted force constants, the lowest optical mode at Γ is 217 cm⁻¹, with 40% of its kinetic energy on Si, 34% on Ru and 26% on Zr; and the lowest mode of the waves that double the cell, at L, is 124 cm⁻¹, moving the atoms mostly across the wavevector, with 63% of its kinetic energy on Ru and 37% on Zr. A mode can be low because its atoms are heavy, so these shares needn't show which atom is held most loosely.", "A separate calculation of its harmonic spectrum, by frozen waves, found no imaginary mode at its own wavevectors."]}, "run_times": {"this_property": ["Drawing of randomly displaced supercells: 1 s on 4 vCPUs (Intel Xeon).", "r²SCAN single point, 70 runs: from 9 s (28 atoms, 36 k-points) to 48 s (32 atoms, 90 k-points) on 16 vCPUs (AMD EPYC), summing to 23 min.", "r²SCAN single point, 6 runs (16 atoms): from 20 s (4×4×4 k-mesh) to 26 s (72 k-points) on 4 vCPUs (AMD EPYC), summing to 2.4 min.", "r²SCAN DFPT permittivity and Born charges with their ground state (4 atoms, 9×9×9 k-mesh, 14×14×14 k-mesh for the density and further k-points of its own for the field's response): 27 s on 4 vCPUs (AMD EPYC).", "phono3py and FourPhonon, phonon Boltzmann transport with three-phonon scattering and randomly sampled four-phonon processes, after a fit of force constants to given forces (4 atoms, 3,375 three-phonon q-points): 2.3 min on 16 vCPUs (AMD EPYC).", "Together these used 6.9 vCPU-hours."]}}